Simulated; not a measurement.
{"formula": "Ti2Mn3Ru", "space_group": "P6_3/mmc", "property": "relaxed structure and formation energy", "method": {"name": "r²SCAN", "program": "dft", "known_error": "On magnetic metals in our tests, it missed measured formation enthalpies by 0.08 eV per atom and volumes by 2% on average. Its competing phases and elements may have used any of our builds. Put on one zero, their energies agreed within 0.13 meV per atom in nine of ten, but about one magnetic run in fifty ended in another state."}, "notes": ["A learned potential took the relaxation's first steps, and DFT finished it. No distortion of lower symmetry was looked for, except any that an order of spins or orbitals brings, so the crystal may be unstable against one.", "In our tests the cohesive energies of 22 transition metals missed by 0.4 eV per atom on average, and a compound carries its elements' errors in proportion.", "The states at the Fermi level are averaged over about 0.1 eV.", "The formation energy is relative to ω-Ti (lower in r²SCAN than its usual form), antiferromagnetic δ-Mn (lower in r²SCAN than its usual form) and hcp Ru.", "Our list of phases has no other structure of this formula, so none was compared.", "A non-collinear magnetic order, of which none was calculated, may be lower.", "r²SCAN can give a metal moments that are too large, or that the real one lacks, and can choose the wrong order."], "caution": "Some of these results are doubtful; see the notes after them.", "values": {"formation_energy_eV_per_atom": -0.228, "energy_above_hull_meV_per_atom": 118, "cohesive_energy_eV_per_atom": 4.45, "band_gap_eV": 0.0, "states_at_fermi_level_per_eV_per_atom": 0.52, "unenhanced_sommerfeld_coefficient_mJ_per_K2_per_mol_of_atoms": 1.23, "density_g_per_cm3": 7.08, "volume_Å3_per_atom": 14.13, "magnetic_order": "antiferromagnetic", "kind_of_order_is_decided_in_this_method": true, "net_moment_μB_per_formula_unit": 0.0, "dimensions_of_bonding": 3, "is_polar": false, "nearest_neighbours_Å": {"Mn–Mn": 2.36, "Mn–Ru": 2.51, "Ti–Mn": 2.86}, "neighbours": {"Ti": "9 Mn (6 at 2.86 and 3 at 2.93 Å), 3 Ru at 2.88 Å and 4 Ti (1 at 2.97 and 3 at 3.04 Å)", "Mn": "4 Mn (2 at 2.36 and 2 at 2.54 Å), 2 Ru at 2.51 Å and 6 Ti (4 at 2.86 and 2 at 2.93 Å) [icosahedron]", "Ru": "6 Mn at 2.51 Å and 6 Ti at 2.88 Å [icosahedron]"}, "lowest_mixture_of_other_formulas": [{"formula": "TiMn2", "space_group": "P6_3/mmc", "share_of_atoms": 0.5, "formation_energy_eV_per_atom": -0.134, "structure_is_from": "the Materials Project"}, {"formula": "TiRu", "space_group": "Pm-3m", "share_of_atoms": 0.333, "formation_energy_eV_per_atom": -0.839, "structure_is_from": "the Materials Project"}, {"formula": "Mn", "share_of_atoms": 0.167}], "energy_above_that_mixture_meV_per_atom": 118}, "structure": {"cell": {"a": 4.899, "c": 8.155}, "sites": [["Ti", "4f", "1/3", "2/3", 0.0682], ["Mn", "6h", 0.8272, 0.6544, 0.25], ["Ru", "2a", 0, 0, 0]], "relaxed_in": "r²SCAN", "before_relaxation": {"source": "a calculated one from the Alexandria database", "space_group": "P6_3/mmc", "cell": {"a": 4.718, "c": 8.275}, "sites": [["Ti", "4f", "1/3", "2/3", 0.0693], ["Mn", "6h", 0.8241, 0.6482, 0.25], ["Ru", "2a", 0, 0, 0]]}}, "notes_on_the_results": {"notes": ["The hull is built from a list of measured and predicted phases of these elements, in the same method. Most of those were relaxed by a learned potential and then loosely by DFT, which in a few left the potential's cell as it was. Where a further search of such a phase's structure and magnetic order ended lower and lowers the hull, that result counts.", "In its magnetic order, a distortion strains the crystal by up to 1.1% and shifts atoms by up to 0.06 Å, which is averaged out in the structure that is given."]}, "run_times": {"relaxation_and_ground_state": ["The learned potential PET-OMat, first guess at the structure, which DFT may not use (12 atoms): 11 s on 4 vCPUs (AMD EPYC).", "r²SCAN single point, 2 runs (12 atoms, spin-polarised): 40 s (75 k-points) and 63 s (320 k-points, light settings) on 4 vCPUs (Intel Xeon).", "r²SCAN relaxation, 7 runs: from 14 s (12 atoms, 320 k-points, 7 steps) to 2.7 min (24 atoms, 128 k-points, spin-polarised, 8 steps) on 16 vCPUs (Intel Xeon), summing to 7.7 min.", "r²SCAN single point, 18 runs (12 atoms, 320 k-points, light settings): from 22 s to 80 s (both of those: spin-polarised) on 4 vCPUs (Intel Xeon), summing to 15 min.", "r²SCAN single point, 58 runs (spin-polarised): from 8 s (12 atoms, 320 k-points, light settings) to 1.8 min (24 atoms, 240 k-points) on 16 vCPUs, summing to 31 min.", "r²SCAN single point with band energies (24 atoms, 240 k-points, bands at 137 k-points, spin-polarised): 2.8 min on 16 vCPUs (Intel Xeon).", "Together these used 12 vCPU-hours."]}}